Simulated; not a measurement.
{"formula": "Na2Ca3B5O8(SO4)2(OH)2Cl", "space_group": "C2/c", "property": "point defect", "of": {"defect": "Na vacancy"}, "method": {"name": "HSE06 supercell at one k-point, with the atoms held where r²SCAN left them after a search in PBEsol, and corrected for its size", "program": "VASP 6.6.1, with our DFT code for the band gap and the permittivities, and pydefect 0.10.1 for the correction", "known_error": "This sort of defect wasn't checked systematically, but donors' levels deeper than 0.1 eV were 0.3 eV from measured ones on average, and anion vacancies' 0.5 eV; it binds localised holes less deeply than our study in r²SCAN, by up to 2 eV in the widest gaps."}, "notes": ["Charges from +1 to −1 were calculated, in a supercell of 198 atoms whose images lie 10.1 Å apart. There, at one mean-value k-point, away from Γ, VASP relaxed five defect structures with PBEsol, and then, with r²SCAN, the best at each charge that the defect held. A relaxation stops, often at its first step in the second functional, once it is predicted to gain under 4 meV more in the first or 8 meV in the second, and that gain is counted. One that runs out of steps may have up to 50 meV left. The size correction (after Kumagai and Oba) uses a static permittivity of 6.8 to 7.9 by axis.", "The remaining notes are on the crystal's structure and ground state.", "The gap in r²SCAN is typically 20 to 30% too narrow, by our tests."], "caution": "Some of these results are doubtful; see the notes after them.", "values": {"host_band_gap_eV": 7.51, "stable_charges": [0, -1], "further_charges_may_be_stable": true, "transition_levels": [{"charges": "0/-1", "above_valence_band_eV": 0.81, "below_conduction_band_eV": 6.7}]}, "structure": {"cell": {"a": 10.088, "b": 7.825, "c": 18.704, "beta": 92.82}, "sites": [["Na", "8f", 0.157, 0.2775, 0.0764], ["Ca", "4e", 0, 0.3928, 0.25], ["Ca", "8f", 0.0879, 0.2595, 0.5975], ["H", "8f", 0.1523, 0.0551, 0.423], ["B", "4e", 0, 0.8067, 0.25], ["B", "8f", 0.1658, 0.0137, 0.8175], ["B", "8f", 0.2397, 0.2694, 0.7496], ["S", "8f", 0.1376, 0.477, 0.4223], ["Cl", "4a", 0, 0, 0], ["O", "8f", 0.0128, 0.4548, 0.3759], ["O", "8f", 0.0397, 0.1017, 0.8151], ["O", "8f", 0.1105, 0.3114, 0.7297], ["O", "8f", 0.1352, 0.345, 0.9499], ["O", "8f", 0.1383, 0.3542, 0.4809], ["O", "8f", 0.154, 0.1425, 0.2725], ["O", "8f", 0.22, 0.0338, 0.3891], ["O", "8f", 0.2291, 0.3709, 0.2096], ["O", "8f", 0.2471, 0.0446, 0.6223]], "relaxed_in": "r²SCAN", "starting_structure": "a calculated one from the Materials Project"}, "ground_state": {"method": "r²SCAN", "program": "our DFT code", "energy_above_hull_meV_per_atom": 0, "magnetic_order": "none"}, "notes_on_the_results": {"notes": ["VASP then ran HSE06 on two of the defect's structures and on the perfect cell, with the atoms held. Those are the states that were stable in r²SCAN or might become so, and the hybrid hasn't tested any other charge. The valence-band top is the perfect cell's highest level, moved by r²SCAN's step from its k-point to the true top, and the gap of 7.5 eV is HSE06's by our DFT code.", "As the Fermi level rises through the gap, the defect's charge goes from 0 to −1. (0/−1) lies 0.81 eV above the valence-band top and 6.70 eV below the conduction-band bottom. No positive state was found to be stable in the gap (but no starting structure put a second hole into the first one's distortion).", "Counting from the valence-band top, the study from r²SCAN's energies, in the same gap, has (0/−1) at 1.96 eV. That study's energy at a charge of 0 isn't plain r²SCAN's, whose self-interaction tends to spread a carrier. The trapped hole's energy is taken from its orbital, as calculated in the same structure without that carrier.", "At a charge of −1, its 6 nearest O (at first 2.38 to 2.80 Å away) move about 0.15 Å outwards, and its nearest H (at first 2.90 Å away) moves about 0.2 Å inwards. At a charge of 0, with one unpaired electron and 65% of the atoms' spin on one O, its 6 nearest O (at first 2.38 to 2.80 Å away) move about 0.1 Å outwards, and its nearest H (at first 2.90 Å away) moves by under 0.05 Å on average.", "With self-interaction taken out, the study in r²SCAN traps a hole 1.96 eV from the valence-band top, at a charge of 0. Methods can differ by half an eV or more on such a carrier, even on one structure.", "HSE06 often makes so wide a gap too narrow, by a few tenths of an eV or, in the widest, by over 2 eV, so levels may lie further from one edge or both than is given, and one just inside the true gap may be missed."]}, "run_times": {"this_property": ["Our DFT code, r²SCAN single point (66 atoms, 16 k-points): 10 s on 16 vCPUs (AMD EPYC).", "Our DFT code, HSE06 single point with band energies (66 atoms, 9 k-points, bands at 1 k-point): 3.3 min on 16 vCPUs (AMD EPYC).", "Our DFT code, r²SCAN single point with band energies (66 atoms, 30 k-points, bands at 4 k-points): 13 s on 16 vCPUs (AMD EPYC).", "Our DFT code, r²SCAN DFPT Γ-point phonons, permittivity and Born charges with their ground state (66 atoms, 16 k-points, further k-points of its own for the field's response): 4.1 min on 16 vCPUs (AMD EPYC).", "pydefect, finite-size charge corrections, 15 runs: 2 to 7 s each on 4 vCPUs, summing to 62 s.", "Its runs, timed or not, include those on the perfect crystal, and the semilocal search for the defect's structures."]}}